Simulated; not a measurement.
{"formula": "CrSi2", "space_group": "P6_222", "property": "the formation energy and the cohesive energy", "method": {"name": "the RPA on formation and cohesion, starting from the crystal as relaxed in r²SCAN", "program": "VASP 6.6.1", "as_run": ["VASP calculated the energy by the RPA, with exact exchange, on r²SCAN's orbitals, for the structure that r²SCAN relaxed, and moved no atom."], "by_quantity": ["formation energy, cohesive energy: RPA"], "in_general": "Exact exchange plus correlation in the random-phase approximation (RPA), on r²SCAN's orbitals, for the relaxed crystal, its elements and most free atoms, without vibrations. It takes metals and magnets. In our tests it missed 41 measured formation enthalpies by 0.05 eV per atom on average, and r²SCAN by 0.07. Twelve light insulators' cohesive energies were 0.1 to 0.4 eV per atom below the measurements in Goldzak et al. (2022). VASP gives the exchange and correlation energies. In a second check, our DFT code repeats them for the crystal and most elements, but no free atom. Our own scripts combine and extrapolate runs with several cutoffs, k-meshes, boxes and frozen cores.", "caveats": ["The error is judged from the changes with the k-mesh and from tests against a second program. The cohesive energy's error also has an allowance for the free atoms, which is largest, and partly a guess, for an open d shell. Both errors leave out the RPA's own error.", "The RPA's orbitals, r²SCAN's and not PBEsol's, were chosen here partly because they matched measured energies and volumes slightly better, in tests that may have included this crystal."]}, "notes": ["VASP calculated the energy by the RPA, with exact exchange, on r²SCAN's orbitals, for the structure that r²SCAN relaxed, and moved no atom.", "The exact exchange has a correction for the frozen outer core of Si, from separate runs with and without those shells in the valence.", "The error is judged from the changes with the k-mesh and from tests against a second program. The cohesive energy's error also has an allowance for the free atoms, which is largest, and partly a guess, for an open d shell. Both errors leave out the RPA's own error. Between two forms of one formula the elements cancel, which usually leaves an error of 0.01 to 0.025 eV per atom. The calculations went as far as 48 k-points for CrSi₂, with reduced cutoffs on the finest mesh."], "structure": {"cell": {"a": 4.365, "c": 6.314}, "sites": [["Cr", "3c", 0.5, 0, 0], ["Si", "6i", 0.1662, 0.3324, 0]], "relaxed_in": "r²SCAN", "starting_structure": "a measured one from the Crystallography Open Database"}, "values": {"formation_energy_by_the_RPA_in_eV_per_atom": -0.27, "cohesive_energy_by_the_RPA_in_eV_per_atom": 4.45}, "notes_on_the_results": {"notes": ["Formation energy by the RPA: −0.27 ± 0.04 eV per atom, from antiferromagnetic bcc Cr (space group Im-3m) and Si (space group Fd-3m), whose energies were found beforehand. r²SCAN makes the moments of metallic Cr too large, so the magnetic part of its energy is the RPA's on PBEsol's orbitals, which in VASP lowers the metal's energy by 0.10 eV for each Cr atom. Solid Si is as r²SCAN+rVV10 relaxed it, and Cr as PBE did.", "r²SCAN itself gives a formation energy of −0.246 eV per atom.", "Cohesive energy by the RPA: 4.45 ± 0.06 eV per atom, from free atoms, without zero-point motion. For comparison, it gives 3.62 for antiferromagnetic bcc Cr and 4.46 for Si, in eV per atom.", "r²SCAN itself gives a cohesive energy of 4.52 eV per atom. On the same structure as the RPA, exact exchange alone gives −1.0 eV per atom, so that without correlation the crystal wouldn't be bound."], "on_the_method": {"uncertainty_of_the_calculation": {"formation energy": "0.04 eV per atom", "cohesive energy": "0.06 eV per atom"}}}, "run_times": {"this_calculation": ["Choice of k-meshes: 1 s on 4 vCPUs (Intel Xeon).", "VASP, r²SCAN ground state (9 atoms, 3,888 k-points): 5.1 min on 16 vCPUs (AMD EPYC).", "VASP, RPA@r²SCAN total energy with its ground state (9 atoms, 2×2×2 k-mesh, 460 eV cutoff, all bands, 307 eV response cutoff): 5.4 min on 32 vCPUs (AMD EPYC).", "VASP, EXX@r²SCAN energy with its ground state, 2 runs (9 atoms, 18 k-points): 44 to 80 s each on 16 vCPUs.", "VASP, RPA@r²SCAN total energy at reduced cutoffs with its ground state, 2 runs (9 atoms, 380 eV cutoff, bands to 220 eV, 150 eV response cutoff): 1.9 min (2×2×2 k-mesh) and 7.8 min (3×3×3 k-mesh) on 16 vCPUs (AMD EPYC).", "VASP, RPA@r²SCAN total energy at reduced cutoffs with its ground state (9 atoms, 48 k-points, 380 eV cutoff, bands to 220 eV, 150 eV response cutoff): 18 min on 32 vCPUs (AMD EPYC).", "Together these used 17 vCPU-hours."]}}